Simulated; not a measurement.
{"formula": "BaLa2ZnS5", "space_group": "I4/mcm", "property": "point defect", "of": {"defect": "Zr on La's site"}, "method": {"name": "HSE06 supercell at one k-point, with the atoms held where r²SCAN left them after a search in PBEsol, and corrected for its size", "program": "VASP 6.6.1, with our DFT code for the band gap and the permittivities, and pydefect 0.10.1 for the correction", "known_error": "Twenty donors' levels were 0.13 eV from measured ones on average, but the eight deeper than 0.1 eV were 0.3 off and the worst 1.2."}, "notes": ["Charges from +2 to −1 were calculated, in a supercell of 72 atoms whose images lie 11.3 Å apart. There, at one mean-value k-point, away from Γ, VASP relaxed twelve defect structures with PBEsol, and then, with r²SCAN, the best at each charge that the defect held. A relaxation stops, often at its first step in the second functional, once it is predicted to gain under 4 meV more in the first or 8 meV in the second, and that gain is counted. One that runs out of steps may have up to 50 meV left. The size correction (after Kumagai and Oba) uses a static permittivity of 20 to 22 by axis.", "VASP then ran HSE06 on five of the defect's structures and on the perfect cell, with the atoms held. Those are the states that were stable in r²SCAN or might become so, with any other spin that lay lowest in PBEsol but that neither of the two could hold, and the hybrid hasn't tested any other charge. The valence-band top is the perfect cell's highest level, moved by r²SCAN's step from its k-point to the true top, and the gap of 2.3 eV is HSE06's by our DFT code.", "Where Zr has a partly filled d or f shell, its levels are less sure, since its structures and spins come from semilocal functionals, and a hybrid too can misplace such a shell. Much of the conduction-band bottom lies on La, whose 4f levels r²SCAN misplaces, so the defect's levels are less sure than usual.", "Only the nearest neighbours are listed, so longer bonds may be left out.", "The remaining notes are on the crystal's structure and ground state.", "The gap in r²SCAN is typically 20 to 30% too narrow, by our tests."], "structure": {"cell": {"a": 8.009, "c": 13.671}, "sites": [["Ba", "4a", 0, 0, 0.25], ["La", "8h", 0.1632, 0.6632, 0], ["Zn", "4b", 0, 0.5, 0.25], ["S", "4c", 0, 0, 0], ["S", "16l", 0.1495, 0.6495, 0.3633]], "relaxed_in": "r²SCAN", "starting_structure": "a measured one from the Crystallography Open Database"}, "values": {"host_band_gap_eV": 2.33, "stable_charges": [1, 0], "further_charges_may_be_stable": true, "transition_levels": [{"charges": "+1/0", "above_valence_band_eV": 1.76, "below_conduction_band_eV": 0.57}]}, "ground_state": {"method": "r²SCAN", "program": "our DFT code", "energy_above_hull_meV_per_atom": 0, "magnetic_order": "none"}, "notes_on_the_results": {"notes": ["As the Fermi level rises through the gap, the defect's charge goes from +1 to 0. (+1/0) lies 1.76 eV above the valence-band top and 0.57 eV below the conduction-band bottom. No negative state was found to be stable in the gap (but no starting structure put a second electron into the first one's distortion).", "Counting from the valence-band top, the study from r²SCAN's energies, in the same gap, has (+2/+1) at 0.08 eV; (+1/0) at 1.65 eV. That study's energy at a charge of 0 isn't plain r²SCAN's, whose self-interaction tends to spread a carrier. The trapped electron's energy is taken from its orbital, as calculated in the same structure without that carrier. Not all of that study's levels are settled.", "At a charge of +1, it has 8 S at 2.64 to 2.89 Å, where La had 8 S at 2.83 to 3.13 Å. At a charge of 0, with one unpaired electron and 79% of the atoms' spin on one Zr, it has 8 S at 2.74 to 2.92 Å, where La had 8 S at 2.83 to 3.13 Å.", "With self-interaction taken out, the study in r²SCAN traps an electron 0.68 eV from the conduction-band bottom, at a charge of 0. Methods can differ by half an eV or more on such a carrier, even on one structure."]}, "run_times": {"this_property": ["Our DFT code, r²SCAN single point (18 atoms, 3×3×3 k-mesh): 11 s on 4 vCPUs (AMD EPYC).", "Our DFT code, HSE06 single point with band energies (18 atoms, 3×3×3 k-mesh, bands at 1 k-point): 1.8 min on 16 vCPUs (AMD EPYC).", "Our DFT code, r²SCAN single point with band energies (18 atoms, 75 k-points, bands at 4 k-points): 19 s on 4 vCPUs (AMD EPYC).", "Our DFT code, r²SCAN DFPT Γ-point phonons, permittivity and Born charges with their ground state (18 atoms, 32 k-points, further k-points of its own for the field's response): 43 s on 16 vCPUs (AMD EPYC).", "pydefect, finite-size charge corrections, 22 runs: 3 to 5 s each on 4 vCPUs, summing to 76 s.", "Its runs, timed or not, include those on the perfect crystal, and the semilocal search for the defect's structures."]}}